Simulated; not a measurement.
{"formula": "La2Au4ZnGe3", "space_group": "P-4m2", "property": "Mössbauer parameters", "of": {"nucleus": "197Au"}, "method": {"name": "r²SCAN", "program": "dft", "known_error": "Those of linear gold(I) were 11 to 38% too small, and those of square-planar gold(III) up to 1.9 mm/s off, most of all where the measured one is near zero."}, "notes": ["Spin–orbit coupling is left out, which can move the gradients at and beside Au. In our tests it moved some heavy elements' by next to nothing, and Bi's in Bi₂Se₃ by over half.", "The line was fitted to shifts from −1.47 to +2.45 mm/s, so one outside that range may be further off."], "values": {"sites": {"Au1": {"isomer_shift_mm_per_s": null, "quadrupole_splitting_mm_per_s": -1.31, "Vzz_1e21_V_per_m2": -12.3, "asymmetry": 0, "Vzz_axis": "along c"}, "Au2": {"isomer_shift_mm_per_s": null, "quadrupole_splitting_mm_per_s": -1.04, "Vzz_1e21_V_per_m2": -9.81, "asymmetry": 0, "Vzz_axis": "along c"}, "Au3": {"isomer_shift_mm_per_s": null, "quadrupole_splitting_mm_per_s": 0.47, "Vzz_1e21_V_per_m2": 4.44, "asymmetry": 0.18, "Vzz_axis": "at right angles to c"}}}, "structure": {"cell": {"a": 4.42, "c": 10.646}, "sites": [["La", "2g", 0, 0.5, 0.2453], ["Au", "1a", 0, 0, 0], ["Au", "1b", 0.5, 0.5, 0], ["Au", "2g", 0, 0.5, 0.628], ["Zn", "1c", 0.5, 0.5, 0.5], ["Ge", "1d", 0, 0, 0.5], ["Ge", "2g", 0, 0.5, 0.8638]], "relaxed_in": "r²SCAN", "starting_structure": "a calculated one from the Alexandria database"}, "ground_state": {"method": "r²SCAN", "program": "dft", "energy_above_hull_meV_per_atom": 0, "magnetic_order": "none"}, "notes_on_the_results": {"notes": ["The parameters are for atoms at rest. Velocities are for the γ ray of 77.3 keV. The splitting has the sign of eQVzz, for the ground level's tabulated quadrupole moment Q of +547 mb (Stone, IAEA, INDC(NDS)-0833, 2021). A site's number counts its element's sites in the structure's order.", "At Au1 the isomer shift comes out as +2.10 mm/s.", "At Au2 the isomer shift comes out as +2.11 mm/s.", "At Au3 the isomer shift comes out as +4.08 mm/s.", "By Löwdin's projections in the DFT code, Au1's d orbitals hold 9.60 electrons, and dxy + dx²−y² − (dxz + dyz)/2 − dz² is +0.04, with z along the axis of Vzz; Au2's d orbitals hold 9.60 electrons, and dxy + dx²−y² − (dxz + dyz)/2 − dz² is +0.03, with z along the axis of Vzz; Au3's d orbitals hold 9.57 electrons, and dxy + dx²−y² − (dxz + dyz)/2 − dz² is −0.04, with z along the axis of Vzz. These counts move charge from anions to cations, so they compare only between sites with like neighbours, and to about 0.03 electron. A positive imbalance makes Vzz more positive, but uneven p orbitals, which aren't counted, often outweigh it.", "The isomer shift is against a source in Pt, from the density at the nucleus by a straight line that is fitted to the measured shifts of 12 sites. It misses those by nearly a fifth of their range, so the shift isn't given as a value."]}, "run_times": {"this_property": ["r²SCAN single point with electric field gradients (10 atoms, 1,960 k-points): 4.9 min on 4 vCPUs (Intel Xeon).", "r²SCAN single point with electric field gradients on a coarser k-mesh as a check (10 atoms, 968 k-points): 4.8 min on 4 vCPUs (Intel Xeon).", "r²SCAN single point (10 atoms, 432 k-points): 39 s on 4 vCPUs (AMD EPYC).", "Together these used 42 vCPU-minutes."]}}